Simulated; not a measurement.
{"formula": "ZnS", "space_group": "P6_3mc", "property": "point defect", "of": {"defect": "Cl on S's site"}, "method": {"name": "HSE06 supercell at one k-point, with the atoms relaxed from where r²SCAN left them after a search in PBEsol, and corrected for its size, with r²SCAN's changes of energy in a larger supercell of 96 atoms", "program": "VASP 6.6.1, with our DFT code for the band gap and the permittivities, and pydefect 0.10.1 for the correction", "known_error": "Twenty donors' levels were 0.13 eV from measured ones on average, but the eight deeper than 0.1 eV were 0.3 off and the worst 1.2; those tests had no larger supercell and no relaxation in the hybrid."}, "notes": ["Charges from +1 to −1 were calculated, in a supercell of 48 atoms whose images lie 9.8 Å apart. There, at one mean-value k-point, away from Γ, VASP relaxed twelve defect structures with PBEsol, and then, with r²SCAN, the best at each charge that the defect held. A relaxation stops, often at its first step in the second functional, once it is predicted to gain under 4 meV more in the first or 8 meV in the second, and that gain is counted. One that runs out of steps may have up to 50 meV left. The size correction (after Kumagai and Oba) uses a static permittivity of 8.2 to 8.8 by axis.", "Only the nearest neighbours are listed, so longer bonds may be left out.", "The remaining notes are on the crystal's structure and ground state.", "The gap in r²SCAN is typically 20 to 30% too narrow, by our tests."], "caution": "Some of these results are doubtful; see the notes after them.", "structure": {"cell": {"a": 3.806, "c": 6.245}, "sites": [["Zn", "2b", "1/3", "2/3", 0], ["S", "2b", "1/3", "2/3", 0.3743]], "relaxed_in": "r²SCAN", "starting_structure": "a measured one from the Crystallography Open Database"}, "values": {"host_band_gap_eV": 3.44, "stable_charges": [1, -1], "further_charges_may_be_stable": true, "transition_levels": [{"charges": "+1/-1", "above_valence_band_eV": 3.36, "below_conduction_band_eV": 0.08}]}, "ground_state": {"method": "r²SCAN", "program": "our DFT code", "energy_above_hull_meV_per_atom": 0, "magnetic_order": "none"}, "notes_on_the_results": {"notes": ["VASP then relaxed the perfect cell and two of the defect's structures in HSE06, on the same lattice. The perfect cell's atoms hardly moved. The valence-band top is the perfect cell's highest level, moved by r²SCAN's step from its k-point to the true top, and the gap of 3.4 eV is HSE06's by our DFT code.", "With r²SCAN, VASP also relaxed the states that are stable or nearly so in a larger supercell, of 96 atoms whose images lie 12.5 Å apart, and corrected them likewise. That changed their energies by +0.01 eV at +1 and 0.00 eV at −1. HSE06 wasn't run in that cell, and its energies at those charges are given the same changes.", "As the Fermi level rises through the gap, the defect's charge goes from +1 to −1. (+1/−1) lies 3.36 eV above the valence-band top and 0.08 eV below the conduction-band bottom. It takes more than one electron at once, but there the charge 0 lies 0.04 eV higher by a hydrogen-like estimate, so near that a negative U isn't shown.", "Counting from the valence-band top, the study from r²SCAN's energies, in the same gap, has (+1/−1) at 3.24 eV.", "At a charge of +1, it has 4 Zn at 2.53 to 2.56 Å, where S had 4 Zn at 2.33 Å. At a charge of −1, it has 3 Zn at 2.34 to 2.60 Å, where S had 4 Zn at 2.33 Å (of which 1 Zn is now 3.21 Å away), and lies 1.0 Å off the site, and one Zn atom has moved 1.1 Å off its site.", "The defect's own relaxation in HSE06 gained 0.01 eV at +1 and 0.03 eV at −1.", "The level (+1/−1) lies so near the conduction-band bottom that the charge −1 may not be stable. HSE06 often makes so wide a gap too narrow, by a few tenths of an eV or, in the widest, by over 2 eV, so levels may lie further from one edge or both than is given, and one just inside the true gap may be missed.", "Another form of this crystal is 3 meV per atom lower, so this one may be unstable to a distortion that this supercell can't hold."]}, "run_times": {"this_property": ["Our DFT code, r²SCAN single point (4 atoms, 144 k-points): 4 s on 4 vCPUs (Intel Xeon 6975P-C).", "Our DFT code, HSE06 single point (4 atoms, 144 k-points): 5 s on 16 vCPUs (AMD EPYC).", "Our DFT code, r²SCAN single point with band energies (4 atoms, 320 k-points, bands at 4 k-points): 2 s on 4 vCPUs (AMD EPYC 9R45).", "Our DFT code, r²SCAN DFPT Γ-point phonons, permittivity and Born charges with their ground state (4 atoms, 245 k-points, further k-points of its own for the field's response): 39 s on 4 vCPUs (Intel Xeon Platinum 8488C).", "pydefect, finite-size charge corrections, 19 runs: 2 to 4 s each on 4 vCPUs (AMD EPYC), summing to 53 s.", "Its runs, timed or not, include those on the perfect crystal, and the semilocal search for the defect's structures."]}}